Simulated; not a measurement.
{"title": "The residual resistivity of NiSi2 (fluorite) with a long-range order of 0.89", "composition, at.%": {"Ni": 33.3, "Si": 66.7}, "the perfect crystal": "NiSi2 (fluorite), Fm-3m (225)", "series": ["The residual resistivity of NiSi2 (fluorite) as it loses its order", "The residual resistivity of silicides with a long-range order of about 0.9"], "method": "The Kubo–Greenwood formula, summed by our own script on the levels and velocities of plane-wave PAW DFT in VASP 6.6.1, in r²SCAN, PBEsol and LDA, all on structures that PBEsol relaxed at 400 eV on 2×2×2 k-points. Each method has one self-consistent run on each cell, on 8 other inequivalent k-points, at 400 eV, with a Gaussian smearing of 0.1 eV and the PBE PAW datasets Si and Ni. These cells have no spin, since PBEsol, begun with parallel moments, had kept none over 0.15 μB by the end of its relaxation, though its iterations can lose weak ones. A periodic cell conducts perfectly by itself, so each one's conductivity, as a mean over directions, was summed with an added scattering rate η of 0.1 to 0.5 eV (a Lorentzian's half width), and fitted to 1/(ρ + aη) + cη. The result is the cells' mean ρ, and the extrapolation is our own. The atoms are at rest, so it leaves out phonons, as well as grain boundaries, surfaces, spin–orbit coupling and localisation beyond the cell.", "structures found by": "Three supercells of different shapes each had 69 Ni and 138 Si sites. In each, 5 random atoms of each element swapped places. The long-range order is 1 less the shares of each element's sites that hold the other, so that 0 is random. Each cell was shaken and relaxed on the learned potential PET-MAD, and PBEsol then relaxed its atoms and its cell. The disorder is frozen in, and wasn't annealed. We didn't calculate whether the crystal would hold so much, or would hold it in this form, so a real film may instead have other defects, clusters or a second phase.", "our tests": "We compared about 680 of our results with about 3 defects for each 100 sites, in PBEsol, with the dilute limit by another method and program, which they needn't match exactly. In hosts with ample carriers, about 530 defects with no spin gave a median of 0.99 times that limit, with four fifths between 0.78 and 1.22 times, and all between 0.3 and 2.5. Another 70 weak scatterers, whose limit is under 5 µΩ·cm, gave 0.8 to 2.3 times, and 34 that were run with spin 0.2 to 1.9. In semimetals and other hosts with few carriers, 46 gave 0.1 to 3.3 times. That leaves out the cases that we call unresolved and ten whose guests lay in another place, and no larger amount was compared. The functionals share these errors, so their spread is no bound on them.", "lab check": "This method narrowly passed its lab check on crystals. r²SCAN (or PBEsol, for three with moments) was off by a factor of 1.32 on average, where our limit for passing is 1.35, against the measured residual resistivities of 21 crystals with 2 to 26% of vacancies or solutes. It gave 0.6 to 1.3 times the measured value, but 3.5 times for one nitride whose perfect crystal is unstable. It put in the right order all ten pairs that differ only in amount, and whose measured values differ by over 20%. None had interstitials or exchanged atoms, and none was of NiAl, TiN, Ru, Mo, Rh or Ir.", "doubts": ["Some of these results are doubtful; see the notes after them."], "results": {"r²SCAN": {"the residual resistivity, in µΩ·cm": 67.8, "the same from each cell alone, µΩ·cm": [54.3, 61.4, 87.9], "the same from η of 0.2 to 0.6 eV, µΩ·cm": 72.7, "the same for the perfect crystal, which should give zero, µΩ·cm": 1.5, "states at the Fermi level, per eV and atom": 0.24, "the perfect crystal's states there": 0.26, "energy over the perfect crystal, eV per atom": 0.056}, "PBEsol": {"the residual resistivity, in µΩ·cm": 60.7, "the same from each cell alone, µΩ·cm": [52.4, 54.0, 75.9], "the same from η of 0.2 to 0.6 eV, µΩ·cm": 64.9, "the same for the perfect crystal, which should give zero, µΩ·cm": 0.9, "states at the Fermi level, per eV and atom": 0.27, "the perfect crystal's states there": 0.31, "energy over the perfect crystal, eV per atom": 0.052}, "LDA": {"the residual resistivity, in µΩ·cm": 59.0, "the same from each cell alone, µΩ·cm": [51.3, 52.4, 73.2], "the same from η of 0.2 to 0.6 eV, µΩ·cm": 62.9, "the same for the perfect crystal, which should give zero, µΩ·cm": 0.8, "states at the Fermi level, per eV and atom": 0.27, "the perfect crystal's states there": 0.31, "energy over the perfect crystal, eV per atom": 0.053}}, "the methods' range, as % of their mean": 14, "each element's rough share of the states at the Fermi level within the atoms' spheres, in r²SCAN, %": {"Ni": 65, "Si": 35}, "the relaxed cells, in PBEsol": {"density, g/cm³": 4.83, "the perfect crystal's density, g/cm³": 4.87, "swelling over the perfect crystal with as many sites, % by volume (unsure by 0.5 points or more)": 0.7, "the largest principal strain of any cell against the perfect crystal, at equal volumes, % (unsure by up to 2 points)": 0.6, "rms move of the atoms from their sites, Å": 0.12, "shortest and typical distance from an atom of the first element to the nearest of the second, Å": {"Ni–Ni": [2.41, 3.71], "Ni–Si": [2.21, 2.31], "Si–Si": [2.39, 2.63]}}, "the first cell": {"vectors, Å": [[5.351, -8.066, 8.112], [-10.792, -8.129, -2.708], [8.07, -8.087, -10.865]], "atoms, Å": [["Si", 1.32, -14.86, -9.54], ["Si", 4.05, -12.18, -6.84], ["Si", 4.0, -12.18, -9.5], ["Si", 6.73, -9.42, -6.83], ["Si", 6.7, -9.4, -9.53], ["Si", -1.33, -14.9, -9.47], ["Si", 1.34, -17.53, -6.87], ["Si", 4.03, -14.86, -4.11], ["Si", 4.04, -14.84, -6.87], ["Si", 6.73, -12.11, -4.09], ["Si", 6.71, -12.13, -6.9], ["Si", -1.35, -17.58, -6.81], ["Si", -1.36, -17.58, -9.52], ["Si", 1.35, -14.87, -6.82], ["Si", 4.01, -17.5, -4.14], ["Si", 6.66, -14.74, -1.32], ["Si", 6.67, -14.75, -4.22], ["Si", 9.57, -12.1, -1.37], ["Si", 9.41, -12.1, -4.14], ["Si", 1.31, -17.68, -4.1], ["Si", 6.61, -17.63, -1.36], ["Si", 4.01, -6.75, -6.81], ["Si", 7.97, -16.21, -2.75], ["Si", 9.41, -14.76, -1.35], ["Si", 1.28, -20.23, -1.56], ["Si", 3.98, -17.54, -1.41], ["Si", -1.38, -12.17, -9.49], ["Si", 1.32, -9.44, -6.8], ["Si", -1.38, -14.84, -6.81], ["Si", 1.38, -12.08, -4.17], ["Si", 1.32, -12.16, -6.79], ["Si", 3.99, -9.48, -4.18], ["Si", 4.01, -9.43, -6.81], ["Si", -4.03, -14.81, -6.88], ["Si", -4.06, -14.89, -9.52], ["Si", -1.36, -12.13, -6.82], ["Si", 1.38, -14.93, -4.19], ["Si", 4.04, -12.15, -1.39], ["Si", 4.04, -12.13, -4.13], ["Si", 6.79, -9.49, -1.31], ["Si", 6.78, -9.51, -4.17], ["Si", -1.42, -14.88, -4.19], ["Si", 1.29, -17.52, -1.37], ["Si", 4.0, -14.86, 1.3], ["Si", 4.01, -14.83, -1.42], ["Si", 6.71, -12.15, 1.52], ["Si", 6.74, -12.13, -1.38], ["Si", -1.35, -17.47, -1.36], ["Si", -1.37, -17.52, -4.11], ["Si", 1.37, -14.9, -1.3], ["Si", 6.67, -14.81, 1.31], ["Si", 3.74, -4.17, -4.17], ["Si", 9.39, -12.07, 1.28], ["Si", -4.0, -9.44, -6.68], ["Si", -4.08, -12.19, -6.95], ["Si", -1.48, -9.44, -4.02], ["Si", -1.37, -9.43, -6.8], ["Si", 1.31, -6.64, -4.05], ["Si", -1.41, -12.06, -4.13], ["Si", 1.33, -9.43, -1.35], ["Si", 1.27, -9.39, -4.09], ["Si", 4.03, -6.75, -1.17], ["Si", 3.99, -6.74, -4.15], ["Si", -4.02, -12.05, -3.95], ["Si", -1.42, -14.86, -1.25], ["Si", 1.34, -12.16, 1.37], ["Si", -0.01, -13.53, -2.76], ["Si", 1.42, -12.11, -1.37], ["Si", 3.96, -9.53, 1.34], ["Si", 3.95, -9.48, -1.29], ["Si", -4.01, -14.79, -1.35], ["Si", 5.41, -8.11, -2.72], ["Si", -4.05, -14.72, -4.01], ["Si", -1.38, -12.15, -1.23], ["Si", 1.32, -14.79, 1.36], ["Si", 4.15, -12.13, 4.06], ["Si", 4.0, -12.15, 1.35], ["Si", 6.74, -9.7, 4.13], ["Si", 6.77, -9.49, 1.23], ["Si", -1.41, -14.81, 1.4], ["Si", -6.71, -9.4, -4.01], ["Si", -1.47, -17.46, 1.27], ["Si", -4.06, -6.89, -4.07], ["Si", -5.51, -10.92, -5.49], ["Si", -1.38, -6.74, -1.38], ["Si", -1.37, -6.76, -4.06], ["Si", 1.33, -4.06, -1.52], ["Si", -4.05, -12.11, -1.28], ["Si", -1.35, -9.44, -1.18], ["Si", 1.32, -6.69, 1.37], ["Si", 1.32, -6.8, -1.32], ["Si", -6.76, -12.08, -1.31], ["Si", -6.85, -12.25, -3.98], ["Si", -4.08, -9.44, -1.5], ["Si", -1.36, -11.97, 1.37], ["Si", 1.29, -9.47, 4.05], ["Si", 1.15, -9.44, 1.39], ["Si", 3.95, -6.66, 1.49], ["Si", -4.11, -12.12, 1.41], ["Si", -1.45, -14.81, 4.03], ["Si", -4.06, -4.09, -1.38], ["Si", 1.33, -12.17, 4.02], ["Si", 3.96, -9.38, 6.85], ["Si", 3.89, -9.38, 4.14], ["Si", -4.12, -14.84, 4.08], ["Si", 5.43, -8.16, 2.74], ["Si", -4.18, -14.76, 1.47], ["Si", -1.42, -12.19, 4.06], ["Si", -9.49, -9.44, -4.04], ["Si", -6.8, -6.74, -1.31], ["Si", -6.75, -9.47, -1.34], ["Si", 4.01, -14.83, -9.57], ["Si", -4.11, -6.7, -1.41], ["Si", -1.34, -4.09, 1.33], ["Si", -1.4, -4.07, -1.35], ["Si", -9.45, -9.44, -1.37], ["Si", -3.88, -9.45, 1.3], ["Si", 6.76, -14.8, -6.84], ["Si", -1.35, -6.93, 1.31], ["Si", 9.4, -12.07, -6.83], ["Si", 1.3, -4.01, 1.26], ["Si", 1.36, -17.58, -9.5], ["Si", 3.98, -20.21, -6.76], ["Si", 6.61, -17.61, -4.23], ["Si", -1.35, -9.42, 3.86], ["Si", 9.36, -14.77, -4.2], ["Si", 1.5, -6.68, 4.05], ["Si", 1.29, -20.22, -6.61], ["Si", -6.75, -12.25, 1.37], ["Si", 4.03, -17.5, -6.86], ["Si", 6.61, -20.24, -4.14], ["Si", 4.06, -9.51, -9.44], ["Si", 9.36, -17.63, -4.15], ["Si", 1.29, -22.75, -4.12], ["Si", 12.04, -14.82, -4.24], ["Si", 3.78, -20.23, -4.11], ["Si", -1.38, -14.88, -12.19], ["Si", 1.3, -12.16, -9.51], ["Ni", -0.02, -16.24, -10.85], ["Ni", 2.63, -13.46, -10.87], ["Ni", 5.34, -10.85, -10.83], ["Ni", -0.01, -18.91, -8.17], ["Ni", 2.69, -16.17, -8.22], ["Ni", 5.39, -13.53, -8.23], ["Ni", 8.05, -10.74, -8.21], ["Ni", 2.72, -18.75, -5.53], ["Ni", 5.38, -16.16, -5.53], ["Ni", 8.05, -13.39, -5.52], ["Ni", 5.27, -18.92, -2.78], ["Ni", 10.63, -13.54, -2.85], ["Ni", 1.3, -20.25, -4.11], ["Ni", -2.63, -13.61, -10.75], ["Ni", -2.69, -16.24, -8.16], ["Ni", 0.0, -13.52, -8.14], ["Ni", 2.67, -10.84, -8.12], ["Ni", 5.38, -8.07, -8.16], ["Ni", -0.02, -16.23, -5.5], ["Ni", 2.71, -13.51, -5.48], ["Ni", 5.38, -10.81, -5.52], ["Ni", -0.1, -18.77, -2.68], ["Ni", 2.66, -16.21, -2.75], ["Ni", 5.36, -13.47, -2.77], ["Ni", 8.1, -10.79, -2.73], ["Ni", 5.34, -16.19, -0.07], ["Ni", 8.05, -13.43, 0.0], ["Ni", -5.45, -13.52, -8.23], ["Ni", -2.72, -10.79, -8.16], ["Ni", -2.76, -13.43, -5.47], ["Ni", -0.04, -10.76, -5.47], ["Ni", 2.63, -8.08, -5.46], ["Ni", -2.71, -16.15, -2.73], ["Ni", 2.69, -10.76, -2.77], ["Ni", 0.0, -16.17, 0.07], ["Ni", 2.7, -13.49, -0.03], ["Ni", 5.36, -10.84, -0.01], ["Ni", 5.27, -13.57, 2.63], ["Ni", 1.35, -4.06, -4.02], ["Ni", 8.12, -10.68, 2.58], ["Ni", -4.21, -9.59, -4.16], ["Ni", -2.65, -8.06, -5.45], ["Ni", -5.42, -13.46, -2.6], ["Ni", -1.35, -9.4, 1.34], ["Ni", -2.61, -10.83, -2.59], ["Ni", -0.04, -8.1, -2.69], ["Ni", 2.75, -5.57, -2.6], ["Ni", -2.76, -13.48, 0.1], ["Ni", 0.1, -10.87, -0.05], ["Ni", 4.07, -6.83, 3.97], ["Ni", 2.65, -8.11, 0.11], ["Ni", -2.79, -16.21, 2.7], ["Ni", -0.05, -13.48, 2.71], ["Ni", 2.66, -10.81, 2.72], ["Ni", 5.21, -10.69, 5.52], ["Ni", -8.12, -10.78, -2.74], ["Ni", -5.51, -8.01, -2.66], ["Ni", -2.71, -5.41, -2.75], ["Ni", -5.38, -10.77, 0.02], ["Ni", -2.82, -8.01, -0.14], ["Ni", -0.02, -5.41, -0.05], ["Ni", -5.43, -13.41, 2.83], ["Ni", -2.78, -10.86, 2.77], ["Ni", 0.1, -7.97, 2.8], ["Ni", 2.61, -5.23, 2.65], ["Ni", -2.8, -13.51, 5.44], ["Ni", -0.07, -10.85, 5.34], ["Ni", 2.55, -8.15, 5.49], ["Ni", 2.6, -24.22, -5.43]]}, "notes_on_the_results": {"doubts": ["In r²SCAN the cells differ so much that the value is over 15% unsure."]}, "run_times": ["relaxations with the learned potential PET-MAD, and not DFT, 4 runs (207 atoms): 37 to 83 s each on 4 vCPUs (AMD EPYC).", "PBEsol test for moments, in VASP, 4 runs (207 atoms): 1,670 to 2,247 s each on 32 vCPUs (AMD EPYC, Intel Xeon).", "PBEsol relaxation, in VASP, 4 runs (207 atoms): 783 to 2,702 s each on 32 vCPUs (AMD EPYC, Intel Xeon).", "r²SCAN single point with optical matrix elements, in VASP, 6 runs (207 atoms): 1,593 to 3,275 s each on 32 vCPUs (AMD EPYC, Intel Xeon).", "PBEsol single point with optical matrix elements, in VASP, 6 runs (207 atoms): 1,196 to 2,562 s each on 32 vCPUs (AMD EPYC, Intel Xeon).", "LDA single point with optical matrix elements, in VASP, 6 runs (207 atoms): 1,118 to 3,084 s each on 32 vCPUs (AMD EPYC)."]}